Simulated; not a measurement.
{"film": "Mo", "face": "Mo(111)", "precursor": "MoO2Cl2", "co_reactants": ["O2"], "about": "A calculated cycle of thermal atomic layer deposition (ALD), in growth on one face of the film itself, so it says nothing of nucleation on another material. Its values are calculated, and use a measurement only where they say so. The precursor and the process may never have been tried, and volatility wasn't calculated. * marks an adsorbed species, (g) a gas and (s) a solid. Formulas show which atoms are joined, and no multiple bonds.", "caveat": "In rev-vdW-DF2's tests of this slab with Cl, CO and an adatom, a finer k-mesh than the energies' moved an energy of adsorption by up to 0.03 eV (1.5%), a wider cell (where the site was the same) by 0.010 eV (0.6%), and more held layers by 0.06 eV (3.7%), where the percentages are of those energies' mean size.", "series": ["Thermal ALD on Mo(111) with O2, in which the metal's precursor changes", "Thermal ALD on Mo(111) from MoO2Cl2, in which the co-reactant changes", "Thermal ALD from MoO2Cl2 and O2, in which the film or its face changes"], "conditions": "MoO2Cl2 at 10 Pa for 2 s, then O2 at 100 Pa for 10 s, each followed by 5 s in vacuum.", "method": {"slab": "The slab was cut from the crystal at rev-vdW-DF2's lattice (a = 3.149 Å), and is 9.7 Å thick, with its lowest 50% of atoms held. In rev-vdW-DF2 its surface energy is 8% above that of the lowest face that was tried, (110).", "dft": "Plane-wave PAW DFT in our DFT code. Each adsorbed fragment and each step was calculated alone on a slab about 11 to 14 Å wide. Learned potentials proposed poses and paths, and rev-vdW-DF2 gave the structures and the adsorbates' harmonic vibrations. r²SCAN+rVV10, optB88-vdW and RPBE are single points on those. optB88-vdW is close kin to rev-vdW-DF2, so their agreement shows little. RPBE has no dispersion, and can leave a molecule unbound on those structures, which acts as a false barrier to its landing, so its kinetics means little for bulky precursors.", "network": "The steps were listed by rule: the loss of each ligand, the scissions of small fragments, chosen transfers of H and of ligands, and the ways to volatile products. A step outside that list may be faster. A metal complex or silane that any of our cycles doses is taken only in the pose in which it lands, even where a step makes it on the face. Some have a form that is lower by 0.2 to about 2 eV, so such a step can be far too slow.", "rates": "Harmonic transition-state theory, on the adsorbates' own modes less a saddle's lowest, with those under 50 cm⁻¹ raised to that, and ideal gases with their full entropy. There's no tunnelling, and equivalent paths count once. Diffusion and a molecule's landing in its adsorbed state are assumed to have no barrier. An atom joins or leaves a solid, with no barrier, as a bare adatom. On a flat face a lone one usually lies well above the solid, so the last ligand may leave more easily at a real step or island. A metal atom can also do so with one of the face's O, as at a kink, and in a further run with one halogen. Either can give etching, which may or may not be real. Where DFT's layers of a compound film's own elements, or of Al or Zn, gather into islands, atoms also pass straight between those and the solids, which can speed etching as well as growth, though a step's values are a lone adatom's. Other atoms first have to leave theirs.", "simulation": "Our own mean-field rate equations, with 15 sites a nm² and nothing fitted to measurements, ran from the clean face for up to 100 cycles. Residues can go on building up for thousands, so even a growth that isn't marked as still changing may later fall, or stop. By-products never return, one with a metal, Si or B but no C or H leaves no faster than its vapour pressure in that functional allows (where it isn't also a reactant, and the calculated solids and 100 Pa of O2 can make it up; RPBE's is often many powers of ten above the others', and can give false etching), and the face keeps its structure. In a cycle, residues stay on top and block the face, and a solid that their chemical potentials favour is only noted. The precursor was also run by itself, on the steps that all its cycles on this face share, and once more with its metal's carbides, nitrides, oxides and phosphides free to grow and one atomic layer of the film within reach. Any carbon of its own can also become graphite, with no barrier, in a third such run, and in no other. In those three its own O, and its N except on a nitride, are crowded as its other fragments are. No other solid has a surface of its own, so the model can miss the growth of an oxide that ends a real window. The cycles ended sooner only where they repeated exactly, or were very slow to integrate. Any others are marked as still changing if their deposit varied by over 5% plus 0.005 atoms a nm² in the last 30, unless they swing. A swing's mean can depend on the time steps. Bare foreign adatoms that are under 1e-20 a site name no solid, unless the face also holds islands of them, or bare carbon chains.", "crowding": "A fragment's binding weakens as in DFT's layers of it, or of one with the same two or more atoms other than H, and steeply beyond the densest, which a small cell can make too sharp for a large ligand. Any other, and NH3, is raised by the layer's spreading pressure times its van der Waals footprint, and if it's volatile by at most its binding. Any attraction in DFT's layers is left out, unless single atoms gather into islands. A gas with a calculated vapour pressure counts as volatile above 1e-4 Pa, a sharp switch that can itself start or stop the growth. Only this cycle's own layers lend their curves, so another cycle on this face may crowd the same fragment differently. A molecule that may lie on top of the layer takes almost no room, so one that evaporates slowly can pile up past a layer. A metal complex's saddle is raised as its reactants are, and any other by the mean of its two sides. There are no hydrogen bonds between unlike species, so NH3 and H2O are hindered too much. In 5678 of our rev-vdW-DF2 calculations of a fragment or a saddle in a layer of another, made after this rule was chosen, the mean rise was 0.52 eV, and 0.80 eV by this rule, whose mean error was 0.50 eV (77% of the rises' mean size). 40% of those layers were of O, CO, Cl or F, and 75% on pure metals. A full layer can jam, since a step's products need their whole size in it, which can give a false lack of growth. Growth can be very sensitive to those sizes: making one residue 7% smaller cut one cycle's a hundredfold, and giving fragments that differ only in H their own sizes, in place of one, moved some onsets by over 200 K, in several functionals alike. The model also assumes that H crowds only H, that bare metal atoms crowd only each other, that a co-reactant's own O, N, halogen, Si, B, Al or Zn species crowd only each other (but for O beside a halide or oxide precursor), and that all the rest crowd each other. In DFT's layers those groups do crowd each other. The assumption stands in for a real layer's defects and for reactions on top of it, so the groups' amounts can add up to more than a real face holds. One further run has a single group. MoO and MoOH take MoO2's curve, scaled by their footprints."}, "checks_against_measurements": ["This model missed our pass mark against published processes (70% of each outcome right, and temperatures within 50 K, better than guessing their median and 75% in order). So did an earlier version, whose cases guided its changes. It ran at its own doses, on flat faces, and is fitted to no case, but wasn't built blind to any. Growth counted, self-limited or not, at any temperature that the paper tried, unless one foreign solid stayed favoured. The figures are rev-vdW-DF2's. Its new cases are too few for a pass. Of 6 processes that grew the metal, it grew it in 3, but all of those are just old cases with one more dose. In 6 that grew an oxide or a nitride, it grew no metal, but nothing else either. For 7 precursors, its temperatures of decomposition were a mean 219 K from the published ones (42% of the absolute temperature; +162 K with its sign), or 120 K (23%; +40 K) if their carbon can become graphite, against 85 K for guessing their median. Many of the published ones are only upper bounds, and one is disputed. On the old cases, which are no test of the changes, it grew the metal in 19 of the 24 that did (RPBE in 4, and rev-vdW-DF2 in 2 if every adsorbate crowds every other), and wrongly in 3 of the 11 that didn't. It was off by 78 K (16%; +58 K) in 18 lowest reported temperatures of growth, against 47 K for guessing, and by 267 K (50%; +255 K) in 8 of decomposition, or 126 K (24%; +37 K) with graphite, against 86 K. Temperatures outside 50 to 650 °C count as those ends, and without graphite 9 of the 15 precursors didn't decompose below 650 °C. Most of the processes that grew the metal burn the ligands of Ru, Rh or Ir, and none confirms the model's growth from a chloride, or of a silicide or an aluminide.", "The model also missed our pass mark on published processes for Co, Cu, Ni, Pt, W and four nitrides, with no silicide or aluminide among them. They were listed beforehand, but the model was then changed after runs on closely related cycles, and a few weren't calculated. In rev-vdW-DF2 it grew the metal in 13 of 15 that did (7 if every adsorbate crowds every other, and 4 in RPBE), though two of those were only a Cu precursor's own decomposition. The count stayed at 13 until more of nitrogen's steps were added, which made it 14, but that came after these results had been seen, so the gain is no test. It grew the metal in just 2 of 12 more that had been set aside as poorer tests. It grew a conducting nitride in 2 of 10 that did, and only from 450 °C. Of 28 that gave an oxide, another nitride or nothing, it wrongly grew the conductor in 11 (4 with that crowding), and nothing in 14. With O₂ or O₃ as the only co-reactant, all 12 processes of Co, Cu, Ni and W really gave oxides, but it gave the metal in 7. It was off by a mean 122 K (23% of the absolute temperature; +89 K with its sign) in 11 lowest reported temperatures of growth, most of all on the nitrides, against 79 K for guessing their median. In 11 temperatures of decomposition, many only bounds and none on Cu or Ni, it was off by 264 K (51%; +264 K), or 135 K (26%; +84 K) with graphite, against 66 K. Those figures count as 650 °C the 2 that didn't grow below that, and the 7 that didn't decompose (1 with graphite).", "Against the tabulated enthalpies of 26 whole reactions of 12 precursors (halides, carbonyls and RuO₄), for each molecule of precursor, the mean absolute error was 1.57 eV (47% of the mean size) in rev-vdW-DF2, 1.59 (47%) in r²SCAN+rVV10, 1.94 (57%) in optB88-vdW and 1.76 (52%) in RPBE. Every one was too far uphill in every method, so the methods' spread doesn't show this error. VASP repeated three of them in all but RPBE, and was a further 0.05 to 0.36 eV uphill (2% to 13% of the error). In rev-vdW-DF2, 93 differences between them of over 0.3 eV (5.1 on average) were 15% off, and 95% had the right sign. So rev-vdW-DF2 missed our pass mark (0.5 eV and 15%). For 3 that burn two precursors' ligands, the mean absolute error was 5.53 eV (8.9% of the mean size) in rev-vdW-DF2, 4.46 (7.1%) in r²SCAN+rVV10, 5.67 (9.1%) in optB88-vdW and 4.88 (7.8%) in RPBE. So rev-vdW-DF2 missed our pass mark (the same).", "Against 15 barriers of small molecules on Ru, Rh, Ir and NiAl, derived from measurements (three are those of functionals that match molecular beams, one of them RPBE), the mean absolute error was 0.41 eV (46% of the mean size) in rev-vdW-DF2, 0.50 (55%) in r²SCAN+rVV10, 0.35 (39%) in optB88-vdW and 0.16 (18%) in RPBE. On average rev-vdW-DF2 put the 7 from the gas 0.56 eV (77%) too low, the 5 splittings on the surface 0.29 eV (31%) too low and the 3 recombinations 0.28 eV (22%) too high. In rev-vdW-DF2, 29 differences between them of over 0.2 eV (0.87 on average) were 58% off, and 86% had the right sign. So rev-vdW-DF2 missed our pass mark (0.2 eV and 25%, with differences under 50% off and 85% right in sign). RPBE met it. Trends between faces are barely tested. No measured case had a halogen, a precursor or a large ligand, or was on Mo or a silicide.", "Against 9 binding energies of H, O and small molecules on Ru, Rh and Ir, derived from measurements, the mean absolute error was 0.33 eV (29% of the mean size) in rev-vdW-DF2, 0.49 (43%) in r²SCAN+rVV10, 0.33 (29%) in optB88-vdW and 0.29 (25%) in RPBE. In rev-vdW-DF2, all of them were too strong. RPBE's error is mostly that of NH₃ and two alkanes, which it binds too weakly or not at all. In rev-vdW-DF2, 7 differences between them of over 0.2 eV (0.61 on average) were 25% off, and 100% had the right sign. So rev-vdW-DF2 missed our pass mark (0.2 eV and 25%, with differences under 50% off and 85% right in sign). Trends between faces are barely tested. No measured case had a halogen, a precursor or a large ligand, or was on Mo or a compound."], "this_network": {"fragments": 18, "steps": {"with a saddle": 15, "with no saddle on their lowest proposed path": 1, "with an estimated top": 1, "dropped, since a fragment of theirs falls apart by itself": 4}, "layers": 4}, "how_steps_are_given": "Each functional's list is the reaction energy and the barrier (electronic, in eV), and log10 of the rate constant per second at 200, 300 and 400 °C. All are for the bare face, and count from reactants that lie apart, so crowding changes them. A rate is the constant times each reactant's coverage, and a landing's is for one site at its dose's pressure. The bonds and the prefactor are rev-vdW-DF2's, and the prefactor goes with the electronic barrier at 300 °C. The lists of fastest steps rank only scissions, chosen transfers and desorption, and not additions or most other reverse steps, which may be faster.", "cycle": {"simulation": "rev-vdW-DF2's at 400 °C", "outcome": "no growth of Mo, with solid MoO2 favoured", "route": "A closed route for one unit of film, which doesn't run at any useful rate. It's pieced together from the commonest steps in any of that simulation's cycles, with a preference for taking up a co-reactant and for ordinary by-products. On balance this route takes up no O2.", "net": {"reaction": "3 MoO2Cl2(g) → Mo(s) + 2 MoOCl3(g) + 2 O2(g)", "electronic energy, and free energy at 200, 300 and 400 °C with each gas at 1 bar, in eV": {"rev-vdW-DF2": [10.37, 9.42, 9.23, 9.04], "r²SCAN+rVV10": [9.95, 9.0, 8.81, 8.62], "optB88-vdW": [10.55, 9.6, 9.41, 9.22], "RPBE": [10.39, 9.43, 9.24, 9.05]}, "agreement": "The functionals agree on the sign at 300 °C, where they differ by up to 0.60 eV, or 7% of its mean size.", "by_other_methods": {"about": "Enthalpy at 298 K, partly from measurement. The gases and the solid's free atoms are in each method, in Gaussians, with rev-vdW-DF2's vibrations. The atoms condense by their elements' measured enthalpies of sublimation (CRC Handbook, 2000), and a compound forms from its elements in rev-vdW-DF2. It has no spin–orbit coupling, whose lowering of a heavy atom would put deposition further downhill. No rate or simulation uses it. Against the tabulated enthalpies of 12 reductions of gaseous halides and oxides by H₂, the mean absolute error was 0.46 eV (20% of the mean size) in ωB97M-V, 0.55 (23%) in ωB97M(2) and 0.35 (15%) in CCSD(T). So ωB97M-V missed our pass mark (0.5 eV and 15%). On the 26 reactions by which the slabs' methods were checked, the mean absolute error was 0.72 eV (21% of the mean size) in ωB97M-V, 0.85 (25%) in ωB97M(2) and 0.32 (9.4%) in CCSD(T). On the 3 that burn ligands, the mean absolute error was 1.68 eV (2.7% of the mean size) in ωB97M-V, 1.68 (2.7%) in ωB97M(2) and 0.32 (2.1%) in CCSD(T) (on the 1 that gave a value). No scored case had Rh or Ir.", "enthalpy_at_25_°C_eV": {"CCSD(T)": 9.42, "ωB97M-V": 8.11, "ωB97M(2)": 9.83}}}, "doses": [{"dose": "MoO2Cl2", "sum": "3 MoO2Cl2(g) → Mo(s) + 2 MoOCl3(g) + 4 O*", "steps": [{"step": "MoO2Cl2(g) → MoO2Cl2*", "times": "3", "rev-vdW-DF2": [-6.17, 0.0, 3.8, 3.7, 3.7], "r²SCAN+rVV10": [-6.83, 0.0, 3.8, 3.7, 3.7], "optB88-vdW": [-6.05, 0.0, 3.8, 3.7, 3.7], "RPBE": [-4.25, 0.0, 3.8, 3.7, 3.7]}, {"step": "MoO2Cl2* → MoOCl2* + O*", "times": "2", "rev-vdW-DF2": [-0.16, 0.56, 7.3, 8.3, 9.1], "r²SCAN+rVV10": [-0.16, 0.64, 6.5, 7.6, 8.5], "optB88-vdW": [-0.18, 0.5, 7.9, 8.8, 9.5], "RPBE": [-0.22, 0.38, 9.3, 10.0, 10.4], "bonds_at_the_saddle": "Mo–O 2.74 Å", "log10_prefactor": 13.3}, {"step": "MoO2Cl2* → MoO2Cl* + Cl*, with no saddle by assumption", "note": "Many starts of MoO2Cl2* fell apart as they relaxed on the learned potential PET-MAD, so the simulation lets it split and rejoin with no saddle, beside any path that has one. DFT didn't test that.", "reaction_energy_eV": {"rev-vdW-DF2": -0.64, "r²SCAN+rVV10": -0.72, "optB88-vdW": -0.68, "RPBE": -0.75}}, {"step": "MoOCl2* → MoOCl* + Cl*", "times": "2", "rev-vdW-DF2": [-0.14, 0.28, 9.8, 10.4, 10.7], "r²SCAN+rVV10": [-0.17, 0.32, 9.3, 9.9, 10.4], "optB88-vdW": [-0.15, 0.28, 9.8, 10.3, 10.7], "RPBE": [-0.1, 0.25, 10.1, 10.6, 10.9], "bonds_at_the_saddle": "Mo–Cl 2.92 Å", "log10_prefactor": 12.8}, {"step": "MoO2Cl* → MoO2* + Cl*", "rev-vdW-DF2": [-0.06, 0.26, 10.3, 10.8, 11.1], "r²SCAN+rVV10": [-0.07, 0.32, 9.7, 10.2, 10.7], "optB88-vdW": [-0.07, 0.22, 10.6, 11.1, 11.4], "RPBE": [-0.01, 0.18, 11.1, 11.4, 11.7], "bonds_at_the_saddle": "Mo–Cl 3.59 Å", "log10_prefactor": 13.0}, {"step": "MoOCl* + 2 Cl* → MoOCl3(g)", "times": "2", "note": "No minimum was found for MoOCl3*, whose pieces stand for it.", "rev-vdW-DF2": [7.35, 7.35, -59.2, -45.7, -36.3], "r²SCAN+rVV10": [7.95, 7.95, -65.7, -51.0, -40.8], "optB88-vdW": [7.26, 7.26, -58.3, -45.0, -35.6], "RPBE": [5.57, 5.57, -40.2, -30.0, -22.9], "log10_prefactor": 18.9}, {"step": "MoO2* → MoO* + O*", "rev-vdW-DF2": [0.47, 1.13, 1.3, 3.4, 4.8], "r²SCAN+rVV10": [0.54, 1.25, 0.0, 2.3, 3.9], "optB88-vdW": [0.49, 1.12, 1.4, 3.5, 4.9], "RPBE": [0.42, 0.93, 3.4, 5.1, 6.3], "bonds_at_the_saddle": "Mo–O 2.90 Å", "log10_prefactor": 13.3}, {"step": "MoO* → Mo(s) + O*, as at a kink, with no saddle by assumption", "reaction_energy_eV": {"rev-vdW-DF2": -0.01, "r²SCAN+rVV10": -0.02, "optB88-vdW": 0.01, "RPBE": 0.3}}]}, {"dose": "O2", "sum": "4 O* → 2 O2(g)", "steps": [{"step": "2 O* → O2(g)", "times": "2", "note": "No minimum was found for O2*, whose pieces stand for it.", "rev-vdW-DF2": [7.51, 7.51, -62.7, -48.8, -39.1], "r²SCAN+rVV10": [7.72, 7.72, -64.9, -50.7, -40.7], "optB88-vdW": [7.55, 7.55, -63.1, -49.2, -39.4], "RPBE": [6.36, 6.36, -50.4, -38.7, -30.5], "log10_prefactor": 17.2}]}]}, "competing_reactions": {"fastest_steps_of_each_reactant_and_ligand": {"MoO2Cl2*": [{"step": "MoO2Cl2* → MoO2Cl* + Cl*", "rev-vdW-DF2": [-0.64, 0.1, 12.0, 12.2, 12.3], "r²SCAN+rVV10": [-0.72, 0.13, 11.7, 11.9, 12.1], "optB88-vdW": [-0.68, 0.08, 12.2, 12.3, 12.4], "RPBE": [-0.75, 0.0, 13.0, 13.1, 13.1], "bonds_at_the_saddle": "Mo–Cl 2.88 Å", "log10_prefactor": 13.1}, {"step": "MoO2Cl2* → MoOCl2* + O*", "values": "as above"}, {"step": "MoO2Cl2* → MoO2Cl2(g)", "rev-vdW-DF2": [6.17, 6.17, -46.4, -35.1, -27.2], "r²SCAN+rVV10": [6.83, 6.83, -53.4, -40.9, -32.1], "optB88-vdW": [6.05, 6.05, -45.2, -34.1, -26.3], "RPBE": [4.25, 4.25, -26.0, -18.3, -12.8], "log10_prefactor": 19.1}]}, "the_precursor_alone": {"about": "One dose and purge of the precursor on the clean face at 400 °C, in rev-vdW-DF2's simulation.", "gases_given_off_less_taken_up_per_nm2": {"MoO2Cl2(g)": -4.8, "MoOCl3(g)": 2.1, "MoCl4(g)": 0.018}, "left_on_each_nm2": {"MoO2Cl*": 3.0, "Mo*": 0.97, "O*": 0.96, "MoO2*": 0.17, "Cl*": 0.071}, "doubt": "For its gases to leave at 400 °C, the model's crowding has to weaken their binding: MoOCl3's by at least 4.7 eV. On a real face they may stay, or react in another way.", "one_of_its_routes": "1/5 Mo(s) + MoO2Cl2(g) → 2/5 MoOCl3(g) + 4/5 MoO2Cl*", "steps": [{"step": "MoO2Cl2(g) → MoO2Cl2*", "values": "as above"}, {"step": "MoO2Cl2* → MoO2Cl* + Cl*, with no saddle by assumption", "values": "as above"}, {"step": "MoO2Cl* → MoOCl* + O*", "times": "1/5", "rev-vdW-DF2": [0.34, 0.93, 3.6, 5.3, 6.6], "r²SCAN+rVV10": [0.4, 1.08, 2.1, 4.1, 5.5], "optB88-vdW": [0.35, 0.89, 4.1, 5.7, 6.9], "RPBE": [0.42, 0.63, 6.8, 8.0, 8.8], "bonds_at_the_saddle": "Mo–O 3.33 Å", "log10_prefactor": 13.5}, {"step": "MoOCl* + 2 Cl* → MoOCl3(g)", "times": "2/5", "values": "as above"}, {"step": "Mo(s) + O* → MoO*, as at a kink, with no saddle by assumption", "times": "1/5", "reaction_energy_eV": {"rev-vdW-DF2": 0.01, "r²SCAN+rVV10": 0.02, "optB88-vdW": -0.01, "RPBE": -0.3}}, {"step": "MoO* + Cl* → MoOCl*", "times": "1/5", "rev-vdW-DF2": [-0.07, 0.26, 9.5, 10.0, 10.3], "r²SCAN+rVV10": [-0.07, 0.3, 9.0, 9.6, 10.0], "optB88-vdW": [-0.07, 0.27, 9.4, 9.9, 10.2], "RPBE": [0.01, 0.31, 8.9, 9.5, 9.9], "bonds_at_the_saddle": "Mo–Cl 3.17 Å", "log10_prefactor": 12.3}]}, "by_thermodynamics": {"about": "Each reactant's most favourable overall reaction by itself or with the film, whatever its rate, among the calculated solids and this network's gases, by rev-vdW-DF2's free energy at 300 °C.", "MoO2Cl2": {"reaction": "Mo(s) + MoO2Cl2(g) → MoCl2(s) + MoO2(s)", "electronic energy, and free energy at 200, 300 and 400 °C with each gas at 1 bar, in eV": {"rev-vdW-DF2": [-2.43, -1.24, -1.0, -0.77], "r²SCAN+rVV10": [-2.87, -1.68, -1.44, -1.21], "optB88-vdW": [-2.7, -1.51, -1.27, -1.04], "RPBE": [-0.61, 0.58, 0.81, 1.04]}, "agreement": "The functionals disagree on the sign at 300 °C, where they differ by up to 2.25 eV, or 199% of its mean size."}, "O2": {"reaction": "Mo(s) + O2(g) → MoO2(s)", "electronic energy, and free energy at 200, 300 and 400 °C with each gas at 1 bar, in eV": {"rev-vdW-DF2": [-6.27, -5.32, -5.13, -4.94], "r²SCAN+rVV10": [-6.48, -5.53, -5.34, -5.15], "optB88-vdW": [-6.56, -5.61, -5.42, -5.23], "RPBE": [-5.19, -4.23, -4.04, -3.86]}, "agreement": "The functionals agree on the sign at 300 °C, where they differ by up to 1.38 eV, or 28% of its mean size."}}, "decomposition_in_the_gas": {"method": "Single points in Gaussian bases in our DFT code, on PBE0-D3(BJ) structures, for the single steps that a search with the learned potential OrbMol-v2 found likeliest. Saddles have transition-state theory's rates, and bonds that break without one a ceiling, from rejoining at every collision. The rates are for 10 Pa of the vapour in 100 Pa of N2, and are forward ones alone, so less is lost where the products rejoin. Surfaces, chains and routes of several steps aren't counted, and can be far faster. Against 5 measured rates of silanes' and aluminium alkyls' eliminations at high pressure, the rates were off by a mean factor of 18.1 in ωB97M-V, 19.8 in PBE0-D3(BJ) and 86.0 in r²SCAN-D4. As free-energy barriers, in ωB97M-V, 8 differences between them of over 0.2 eV (0.68 on average) were 29% off, and 100% had the right sign. So ωB97M-V missed our pass mark (tenfold, with differences under 50% off and 85% right in sign). No transition metal's rate was checked, nor the slowing at low pressure. These rates aren't in the simulation.", "MoO2Cl2": {"fastest_at_400_°C": "MoO2Cl2 → MoO2Cl + Cl", "log10 of a ceiling on the calculated channels' forward rate per second at 200, 300 and 400 °C": {"ωB97M-V": [-27.8, -20.4, -15.4], "PBE0-D3(BJ)": [-28.8, -21.3, -16.1], "r²SCAN-D4": [-30.6, -22.7, -17.2], "ωB97M(2)": [-29.0, -21.4, -16.2], "CCSD(T)": [-27.8, -20.5, -15.4]}}, "O2": {"fastest_at_400_°C": "O2 → 2 O", "log10 of a ceiling on the calculated channels' forward rate per second at 200, 300 and 400 °C": {"ωB97M-V": [-48.3, -38.7, -32.0], "PBE0-D3(BJ)": [-49.1, -39.4, -32.5], "r²SCAN-D4": [-51.4, -41.2, -34.1], "ωB97M(2)": [-47.9, -38.4, -31.7], "CCSD(T)": [-45.8, -36.6, -30.2]}}}}, "simulated_growth": {"about": "Simulated every 25 °C. Growth is the metal's atoms a nm² in the last cycle, and counts from 0.15. It's unlimited, as in chemical vapour deposition, if it's over 30 or if a dose of the precursor by itself still deposits over a quarter as much after 200 to 1,900 s of it, on the shared steps, which lack any traps or routes that this cycle's add. That deposit may then still be changing, by tenfold or more. What one reactant deposits otherwise is named at about that share, and etching is a net loss of the metal. Such rates assume an endless supply of gas. Self-limited growth needn't be saturated, since the cycle may clear the residues that stop a reactant by itself. A window is where growth is self-limited, the metal's share of the deposit is within 9 at.% of the film's, the precursor doesn't go on depositing with its residues, and no foreign solid is named. One is named only if it's favoured at the end of every dose (in unlimited growth, of the precursor's), among the elements and the incomplete set of compounds, nearly all binary, that were calculated. The face also has to hold over one atom a nm² of each of its foreign elements, even if only in whole ligands, so a solid may be favoured within a window too. Of several, the one that gains most for each of its atoms is named, though another may be more stable. All four functionals put every checked deposition from a halide, a carbonyl or RuO4 too far uphill, by about half of its enthalpy's mean size, so a lack of growth, or etching, may be false even where they agree.", "doubt": "MoO2 or MoO2Cl or MoO3 leaves as fast as its vapour pressure in the model allows at 625 to 650 °C in rev-vdW-DF2; 500 °C in r²SCAN+rVV10; 350 to 375 and 625 to 650 °C in RPBE. That rate is an upper bound, and the pressure can be several powers of ten off, so any etching, onset or end of growth there is unsure. Up to 400 °C the film is etched as MoO3 in only some functionals (350 to 400 °C in RPBE), so that may be their error. At 350 °C that gas's vapour pressure is about 1e-16 Pa in rev-vdW-DF2, 1e-20 Pa in r²SCAN+rVV10, 1e-17 Pa in optB88-vdW and 1e-5 Pa in RPBE. In rev-vdW-DF2 at 275 to 300 and 375 to 650 °C the cycles leave over 1.5 units of adsorbed oxide on each nm². Its crowding is from DFT's layers, which from 5 or 6 units a nm² are two storeys of linked oxide, so a real face may go on oxidising. Those curves are unsure among O*, and any oxyhalides keep their footprints. Near or below the simulated amounts of O*, DFT's layers rebuild the face or react, so their saturation is unsure, and a real face may go on reacting.", "rev-vdW-DF2": {"outcomes": {"50 to 625 °C": "no growth of Mo, with solid MoO2 favoured", "650 °C": "etching, with solid MoO2 favoured"}, "°C": [100, 150, 200, 250, 300, 350, 400], "Mo in a cycle": [0, 0, 0, 0, 0, 0, -0.0089], "Mo from the precursor alone": [0, 0, 0, -0.016, -0.0056, 0, 0], "at_400_°C_where_the_cycles_give_no_growth": {"left_on_each_nm2": {"O*": 17, "MoO2*": 3.2, "Mo*": 0.97}}}, "r²SCAN+rVV10": {"outcomes": {"50 to 650 °C": "no growth of Mo, with solid MoO2 favoured"}, "°C": [100, 150, 200, 250, 300, 350, 400], "Mo in a cycle": [0, 0, 0, 0, 0, 0, 0], "Mo from the precursor alone": [0, 0, 0, -0.011, -0.011, 0, -0.006], "at_400_°C_where_the_cycles_give_no_growth": {"left_on_each_nm2": {"O*": 20, "MoO2*": 1.6, "Mo*": 0.56}}}, "optB88-vdW": {"outcomes": {"50 to 650 °C": "no growth of Mo, with solid MoO2 favoured"}, "°C": [100, 150, 200, 250, 300, 350, 400], "Mo in a cycle": [0, 0, 0, 0, 0, 0, -0.0092], "Mo from the precursor alone": [0, 0, -0.016, -0.018, 0, 0, 0], "at_400_°C_where_the_cycles_give_no_growth": {"left_on_each_nm2": {"O*": 17, "MoO2*": 3.4, "Mo*": 1.2}}}, "RPBE": {"outcomes": {"50 to 325 °C": "no growth of Mo, with solid Mo4O11 favoured", "350 to 375 °C": "etching, with solid Mo4O11 favoured", "400 to 650 °C": "etching"}, "°C": [100, 150, 200, 250, 300, 350, 400], "Mo in a cycle": [0, 0, 0, 0, -0.011, -0.93, -4.6], "Mo from the precursor alone": [0, 0, 0, 0, 0, 0, -0.038], "still_changing_in_the_last_cycle": "325 °C", "at_325_°C_where_the_cycles_give_no_growth": {"left_on_each_nm2": {"O*": 12, "MoO2*": 5.3, "Mo*": 1.3}}}, "rev-vdW-DF2, if every adsorbate crowds every other": {"50 to 625 °C": "no growth of Mo, with solid MoO2 favoured", "650 °C": "etching, with solid MoO2 favoured"}, "rev-vdW-DF2, if a metal atom can join or leave the film with one halogen, as at a kink": {"50 to 625 °C": "no growth of Mo, with solid MoO2 favoured", "650 °C": "etching, with solid MoO2 favoured"}}, "one_simulated_cycle": {"about": "Cycle 100 of rev-vdW-DF2's simulation at 400 °C, on each nm². Only the largest amounts are given.", "doses": [{"dose": "MoO2Cl2", "gases_given_off_less_taken_up": {"O2(g)": 0.017}, "left_after_its_purge": {"O*": 17, "MoO2*": 3.2, "Mo*": 0.97}}, {"dose": "O2", "gases_given_off_less_taken_up": {"O2(g)": -0.017}, "left_after_its_purge": {"O*": 17, "MoO2*": 3.2, "Mo*": 0.97}}], "atoms_still_piling_up_in_each_cycle": {"Mo": 0.0089}}, "simulated_window_up_to_400_°C": {"rev-vdW-DF2": "none", "r²SCAN+rVV10": "none", "optB88-vdW": "none", "RPBE": "none", "agreement": "No functional has one.", "rev-vdW-DF2, if every adsorbate crowds every other": "none", "rev-vdW-DF2, if a metal atom can join or leave the film with one halogen, as at a kink": "none"}}